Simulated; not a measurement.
{"subject": "a clean grain boundary", "material": "Ag (fcc)", "boundary": "Σ3 (111)[1-10] symmetric tilt boundary", "method": "Plane-wave PAW DFT in our DFT code, at 0 K, without vibrations or spin–orbit coupling. The cell is a periodic bicrystal of 12 atoms, with two equivalent boundaries about 14 Å apart. r²SCAN relaxed its atoms (to 0.01 eV/Å, from a shaken start in place of the program's test for saddles) and its third vector, with the other two held at r²SCAN's bulk lattice. The boundary's energy is the bicrystal's excess over the perfect crystal, on the same k-points in the plane. The work of separation is the energy to part one boundary into two faces in the same repeat, so it has no plastic work and no larger reconstruction. The faces are as the cut leaves them, and may keep part of the boundary. r²SCAN relaxed the faces on a coarser mesh, and their energy is on the bicrystal's. The values in PBEsol and RPBE are single points on r²SCAN's structures, scaled evenly to each method's own bulk volume. The bicrystal's mesh has 968 k-points, a Gaussian smearing of 0.15 eV is extrapolated to none, and the smooth cutoff's middle is 450 eV in r²SCAN, 450 eV in PBEsol and 450 eV in RPBE. The search for lower electronic states was on for these energies.", "search": "Potentials only proposed the structures. 2,463 trials, many with annealing, varied the grains' slide and the boundary's number of atoms, in repeats of up to 8 coincidence cells. Most ran on the learned potential NEP89, and the learned potential PET-MAD ranked the best. The first two searches, which were independent, ended on the same energy. r²SCAN relaxed 3 candidates, and this is the lowest that ended soundly, or the simplest within 0.003 J/m² plus 0.7% of it. The cut is the weakest that the potential found among 4 flat and wavy ones.", "lab_check": "This sort missed its lab check, of clean boundaries in metals. The median of three of our higher-energy boundaries stood for a polycrystal. The energies were measured hot, and ours are at 0 K. Works of separation are unchecked.", "our_tests": "These are of samples from all our crystals. Of 62 boundaries searched again, about three times as long and from other seeds, 4 fell by 3 to 5% in energy and no other by over 1%. In 30, grains 1.7 times as thick changed the energy by 1.3% on average (at most 6.5%), and the excess volume by 0.03 Å (10% of its mean). Relaxing 13 again, with no symmetry and the program's own tolerances and test for saddles, left 12 within 0.5%, while one grain of the other transformed. On six, VASP's r²SCAN was within 3% of our DFT code's in the work of separation, and in the energy within 4%, or 0.003 J/m² for a twin of 0.02.", "doubts": ["Some of these results are doubtful; see the notes after them."], "geometry": {"relation": "The upper grain is the lower one turned by 180° about the boundary's normal.", "disorientation_deg": 60.0, "lower_grain's_directions": {"x": "[1-10]", "y": "[11-2]"}, "r²SCAN_lattice_constants_A": [4.105, 4.105, 4.105], "in_series": ["symmetric tilt about [1-10], at 109.5° (the tilt angle, which is 0° on (001))", "symmetric tilt about [11-2], at 180.0° (the tilt angle, which is 0° on (1-10))", "twist on (111), at 60.0° (the twist angle)", "the misorientation of the (111) twin, on other planes through [1-10], at 0.0° (the plane's inclination to (111))"]}, "boundary_energy_J_m2": {"r²SCAN": 0.007, "PBEsol": 0.009, "RPBE": 0.005}, "work_of_separation_J_m2": {"r²SCAN": 1.84, "PBEsol": 2.03, "RPBE": 1.11}, "agreement": "The methods agree on the sign of the boundary's energy, and span 57% of r²SCAN's value. The methods agree on the sign of the work of separation, and span 50% of r²SCAN's value.", "r²SCAN_form": {"about": "A bond joins atoms within 3.5 Å. An atom is disturbed if its nearest shells, of twelve or more atoms, lie, as a root mean square, over a tenth of the shortest bond from their places in either grain. A hole's radius is the distance from its middle to the nearest nucleus. Counts are for one boundary.", "excess_volume_A3_per_A2": 0.01, "repeat_in_coincidence_cells": 1, "repeat's_area_A2": 7.3, "the_boundary's_plane_is": "a mirror", "disturbed_atoms_per_nm2": 13.7, "net_bonds_missing_per_nm2": 0.0, "bonds_cut_in_separation_per_nm2": 41.1, "shortest_distances_A": {"bicrystal": {"Ag–Ag": 2.9}, "bulk": {"Ag–Ag": 2.9}}, "roomiest_hole's_radius_A": {"bicrystal": 2.05, "bulk": 2.05}}, "r²SCAN_sites": {"about": "The 2 most disturbed of the boundary's unlike sites, and then the bulk's.", "columns": ["element", "height_over_the_boundary_A", "in_each_repeat", "bonds", "shortest_bond_A", "mean_bond_A", "voronoi_volume_A3", "bader_charge_e"], "rows": [["Ag", 0.0, 1, 12, 2.9, 2.9, 17.3, 0.0], ["Ag", 2.37, 2, 12, 2.9, 2.9, 17.3, 0.0], ["Ag", "bulk", null, 12, 2.9, 2.9, 17.3, 0.0]]}, "r²SCAN_other_forms": [{"repeat_in_coincidence_cells": 1, "boundary_energy_J_m2": 0.028, "excess_volume_A3_per_A2": 0.02}, {"repeat_in_coincidence_cells": 1, "boundary_energy_J_m2": 0.028, "excess_volume_A3_per_A2": 0.02}], "r²SCAN_structure": {"about": "The relaxed bicrystal, in Cartesian Å. One boundary lies at z = 14.23, and the other at about 0.", "cell": [[2.903, 0.0, 0.0], [1.451, 2.514, 0.0], [0.0, 0.0, 28.457]], "atoms": ["Ag 2.18 1.26 0.00", "Ag 0.73 0.42 2.37", "Ag 3.63 2.09 4.74", "Ag 2.18 1.26 7.11", "Ag 0.73 0.42 9.48", "Ag 3.63 2.09 11.85", "Ag 2.18 1.26 14.23", "Ag 3.63 2.09 16.60", "Ag 0.73 0.42 18.97", "Ag 2.18 1.26 21.34", "Ag 3.63 2.09 23.71", "Ag 0.73 0.42 26.08"]}, "notes_on_the_results": {"doubts": ["So small an energy is sensitive to the k-points. "]}, "run_times": ["search for the boundary's low forms, on the learned potential NEP89 (in LAMMPS) and the learned potential PET-MAD, 2 runs: 328 to 346 s each on 16 vCPUs (AMD EPYC).", "r²SCAN relaxation of the bulk, in our DFT code (1 atoms): 17 s on 16 vCPUs (AMD EPYC).", "r²SCAN relaxation of one form of the boundary, with single points of it and of the perfect crystal, in our DFT code, 3 runs (12 atoms): 44 to 51 s each on 8 vCPUs (AMD EPYC).", "r²SCAN single points of the bicrystal and the perfect crystal, in our DFT code, 3 runs (12 atoms): 69 to 316 s each on 8 vCPUs (AMD EPYC).", "search for the weakest cut, on the learned potential PET-MAD (12 atoms): 12 s on 16 vCPUs (Intel Xeon).", "r²SCAN relaxation and single point of the cleaved cell, in our DFT code (12 atoms): 251 s on 8 vCPUs (AMD EPYC).", "PBEsol relaxation of the bulk, in our DFT code (1 atoms): 20 s on 16 vCPUs (AMD EPYC).", "PBEsol single points of the bicrystal and the perfect crystal, in our DFT code (12 atoms): 32 s on 8 vCPUs (AMD EPYC).", "PBEsol single point of the cleaved cell, in our DFT code (12 atoms): 101 s on 8 vCPUs (AMD EPYC).", "RPBE relaxation of the bulk, in our DFT code (1 atoms): 13 s on 16 vCPUs (AMD EPYC).", "RPBE single points of the bicrystal and the perfect crystal, in our DFT code (12 atoms): 40 s on 8 vCPUs (AMD EPYC).", "RPBE single point of the cleaved cell, in our DFT code (12 atoms): 93 s on 8 vCPUs (AMD EPYC)."]}